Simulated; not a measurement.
{"formula": "BiS2", "space_group": "C2/m", "property": "dielectric response", "method": {"name": "r²SCAN perturbation theory for the field, and r²SCAN+rVV10 finite displacements for the vibrations, at 0 K", "program": "dft", "known_error": "In our tests of r²SCAN on salts of Pb or Bi, without spin–orbit coupling, the static permittivity was typically 17% from the measured one and up to 68% (12 crystals), and no electronic permittivity under 10 was compared with a measurement."}, "notes": ["The indices and the reflectance, at normal incidence, hold well below the gap and above the vibrations, and the polarisability is by Clausius and Mossotti's relation. A single permittivity is a mean over directions, and the single index and the reflectance follow from the mean electronic permittivity. The principal indices are listed lowest first, and the birefringence is their spread.", "Tensors have x along a and y in the plane of a and b, and a Born tensor is that of the atom at its site's listed position, with a row for each direction of the field. An element's sites are numbered in the structure's order.", "The listed frequencies are harmonic, at Γ and transverse, with each degenerate set given once. Stability away from Γ wasn't calculated.", "The remaining notes are on the crystal's structure and ground state.", "A crystal with this formula and space group has been made, but this one began from another, predicted structure, and needn't have the same arrangement of atoms.", "Without spin–orbit coupling, the gap in r²SCAN+rVV10 of a compound of Pb, Bi or Po can be far wider than the real one, as it is in PbTe and Bi₂Te₃.", "With spin–orbit coupling a gap in r²SCAN+rVV10 is usually too narrow, so it needn't be nearer the real one than the gap without."], "caution": "Some of these results are doubtful; see the notes after them.", "values": {"static_permittivity": 39.3, "electronic_permittivity": 8.9, "ionic_permittivity": 30.4, "refractive_index": 2.98, "principal_refractive_indices": [2.602, 3.068, 3.242], "birefringence": 0.64, "reflectance_below_the_gap": 0.248, "electronic_polarisability_Å3_per_formula_unit": 13.8, "static_permittivity_tensor": [[24.9, 0, -0.7], [0, 82.7, 0], [-0.7, 0, 10.3]], "electronic_permittivity_tensor": [[9.37, 0, -0.34], [0, 10.5, 0], [-0.34, 0, 6.81]], "born_charges_e": [{"site": "Bi", "mean": 4.84, "tensor": [[4.91, 0, 0.13], [0, 6.36, 0], [-0.2, 0, 3.24]]}, {"site": "S1", "mean": -2.89, "tensor": [[-2.83, 0, 0.85], [0, -3.27, 0], [0.57, 0, -2.56]]}, {"site": "S2", "mean": -1.95, "tensor": [[-2.08, 0, -0.98], [0, -3.08, 0], [-0.38, 0, -0.68]]}], "infrared_active_frequencies_cm-1": [83, 93, 167, 194, 223, 256], "permittivity_that_each_adds": [24.0, 2.38, 2.49, 0.07, 0.85, 0.61], "other_optical_frequencies_cm-1": [48, 53, 91, 103, 187, 229, 258, 287, 465], "highest_polar_longitudinal_frequency_cm-1": 300}, "structure": {"cell": {"a": 14.992, "b": 4.052, "c": 5.616, "beta": 110.62}, "sites": [["Bi", "4i", 0.1539, 0, 0.0991], ["S", "4i", 0.2122, 0, 0.7136], ["S", "4i", 0.4789, 0, 0.1613]], "relaxed_in": "r²SCAN+rVV10", "starting_structure": "a calculated one from the Alexandria database"}, "ground_state": {"method": "r²SCAN+rVV10", "program": "dft", "energy_above_hull_meV_per_atom": 48, "magnetic_order": "none"}, "notes_on_the_results": {"notes": ["Light that passes straight through the layers has indices of 3.058 and 3.242, which differ by 0.184.", "For a field straight across the layers the static permittivity is 10.3. Of the 30.4 that the ions add to the mean permittivity, 24.0 comes from the vibration at 83 cm⁻¹ (kinetic energy 77% S and 23% Bi) and 2.49 from that at 167 cm⁻¹ (84% S and 16% Bi). The polar vibrations' mean frequency, weighted by what each adds and taken over inverse squares, is 89 cm⁻¹.", "The lowest optical vibration's kinetic energy is 95% Bi, and the highest one's 100% S.", "With so narrow a gap the electronic permittivity can be far off.", "The structure's symmetry forbids piezoelectricity.", "The remaining notes are on the crystal's structure and ground state.", "Another structure of this formula, one from the Materials Project in space group C2/m too but with its atoms arranged differently, lies 36 meV per atom below the crystal."]}, "run_times": {"this_property": ["r²SCAN+rVV10 finite-difference Γ-point phonons with their ground state (6 atoms, 96 k-points): 24 s on 16 vCPUs (Intel Xeon).", "r²SCAN DFPT permittivity and Born charges with their ground state (6 atoms, 96 k-points, 324-point k-mesh for the density and further k-points of its own for the field's response): 25 s on 16 vCPUs (AMD EPYC).", "Together these used 13 vCPU-minutes."]}}